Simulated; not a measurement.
{"formula": "CsFePO4", "space_group": "P2_1", "property": "relaxed structure and formation energy", "method": {"name": "r²SCAN+U (U = 2.5 eV on Fe)", "program": "dft", "known_error": "On oxides and halides with a U in our tests, it missed measured formation enthalpies by 0.03 eV per atom and volumes by 1% on average. Its competing phases and elements may have used any of our builds. Put on one zero, their energies agreed within 0.13 meV per atom in nine of ten, but about one magnetic run in fifty ended in another state."}, "notes": ["The hull is built from a list of measured and predicted phases of these elements, in the same method. Most of those were relaxed by a learned potential and then loosely by DFT, which in a few left the potential's cell as it was.", "The energies of the metals with a U, and of O₂, F₂ and Cl₂, each have a shift that is fitted to measured formation enthalpies.", "A label such as Cs1 counts that element's sites, in the structure's order.", "The formation energy is relative to bcc Cs, Fe's fitted energy, black P (measured enthalpies usually start from red P or else from white P, which lies higher) and O₂'s fitted energy.", "Our list of phases has no other structure of this formula, so none was compared.", "In our tests on oxides, the gap in r²SCAN with a U missed measured ones by 0.5 eV on average, and was about as often too wide as too narrow.", "r²SCAN+U can choose the wrong magnetic order, or give one to a crystal that really has none."], "caution": "Some of these results are doubtful; see the notes after them.", "structure": {"cell": {"a": 8.835, "b": 5.637, "c": 9.439, "beta": 91.52}, "sites": [["Cs", "2a", 0.1811, 0, 0.4865], ["Cs", "2a", 0.3161, 0.9791, 0.9925], ["Fe", "2a", 0.0693, 0.476, 0.1748], ["Fe", "2a", 0.4097, 0.5089, 0.6721], ["P", "2a", 0.0956, 0.4966, 0.8219], ["P", "2a", 0.4046, 0.5003, 0.3192], ["O", "2a", 0.0264, 0.2734, 0.7513], ["O", "2a", 0.0515, 0.7166, 0.7312], ["O", "2a", 0.0334, 0.5357, 0.9701], ["O", "2a", 0.2698, 0.4717, 0.8328], ["O", "2a", 0.2852, 0.3949, 0.2147], ["O", "2a", 0.3433, 0.4845, 0.4706], ["O", "2a", 0.4342, 0.762, 0.2806], ["O", "2a", 0.4473, 0.8582, 0.6923]], "relaxed_in": "r²SCAN+U (U = 2.5 eV on Fe)", "before_relaxation": {"source": "a guess, made by putting other elements into another crystal's structure, and relaxing or resizing it with learned potentials", "space_group": "P2_1", "cell": {"a": 9.105, "b": 5.638, "c": 9.425, "beta": 90.73}, "sites": [["Cs", "2a", 0.1881, 0, 0.4944], ["Cs", "2a", 0.3019, 0.9816, 0.9949], ["Fe", "2a", 0.0795, 0.4834, 0.1824], ["Fe", "2a", 0.4098, 0.5082, 0.672], ["P", "2a", 0.09, 0.4951, 0.8199], ["P", "2a", 0.4094, 0.5014, 0.3152], ["O", "2a", 0.0148, 0.2776, 0.7492], ["O", "2a", 0.0414, 0.718, 0.7356], ["O", "2a", 0.0467, 0.5229, 0.9747], ["O", "2a", 0.2578, 0.4627, 0.8145], ["O", "2a", 0.2877, 0.4081, 0.2135], ["O", "2a", 0.3541, 0.4867, 0.4689], ["O", "2a", 0.4446, 0.7604, 0.2775], ["O", "2a", 0.4521, 0.8494, 0.7034]]}}, "values": {"formation_energy_eV_per_atom": -2.316, "energy_above_hull_meV_per_atom": 0, "band_gap_eV": 3.05, "gap_is_direct": false, "least_direct_gap_eV": 3.06, "density_g_per_cm3": 4.01, "volume_Å3_per_atom": 16.78, "magnetic_order": "ferrimagnetic", "kind_of_order_is_decided_in_this_method": false, "net_moment_μB_per_formula_unit": 0.0, "dimensions_of_bonding": 3, "is_polar": true, "nearest_neighbours_Å": {"P–O": 1.53, "Fe–O": 1.98, "Cs–O": 3.06}, "neighbours": {"Cs1": "9 O at 3.06 to 3.54 Å [4 more O at 4.21 to 4.27 Å]", "Cs2": "16 O at 3.13 to 4.18 Å and 4 Fe at 3.71 to 3.99 Å [1 more O at 4.43 Å]", "Fe1 and Fe2": "4 O at 1.98 to 2.03 Å [FeO₄ tetrahedron, angles 98 to 123°]", "P1 and P2": "4 O at 1.53 to 1.55 Å", "O1, O2, O6, O7 and O8": "1 P at 1.54 to 1.55 Å, 1 Fe at 1.98 to 2.03 Å (P–O–Fe 118 to 142°) and 2 Cs at 3.06 to 3.29 Å", "O3": "1 P at 1.53 Å, 1 Fe at 1.98 Å (P–O–Fe 145°) and 2 Cs at 3.13 and 3.54 Å", "O4": "1 P at 1.55 Å, 1 Fe at 1.99 Å (P–O–Fe 125°) and 3 Cs (1 at 3.18, 1 at 3.25 and 1 at 3.97 Å)", "O5": "1 P at 1.54 Å, 1 Fe at 1.99 Å (P–O–Fe 132°) and 2 Cs at 3.16 and 3.54 Å"}, "shortest_distances_of_other_pairs_Å": {"Cs–P": 3.69}, "lowest_mixture_of_other_formulas": [{"formula": "Cs2FeP2O7", "space_group": "Pnma", "share_of_atoms": 0.857, "formation_energy_eV_per_atom": -2.42, "structure_is_by_analogy": true}, {"formula": "Fe3O4", "space_group": "Imma", "share_of_atoms": 0.125, "formation_energy_eV_per_atom": -1.65, "structure_is_from": "the Materials Project"}, {"formula": "Fe", "share_of_atoms": 0.018}], "energy_above_that_mixture_meV_per_atom": -36}, "notes_on_the_results": {"notes": ["DFT reaches this structure both by itself and after a learned potential has taken the relaxation's first steps. No distortion of lower symmetry was looked for, except any that an order of spins or orbitals brings, so the crystal may be unstable against one.", "Through its 4 O, each Fe shares corners with 4 P. Through its 4 O, each P shares corners with 4 Fe. That count leaves out Cs.", "The lowest calculated mixture of competing phases rests on the fitted energy of Fe, with which that metal's compounds are usually off by 0.1 eV for each of its atoms, and seldom by over 0.3. Alloys and other metal-rich compounds of Fe are left out in r²SCAN+U, and one of them might lower the mixture.", "The magnetic order is undecided, since the lowest states are too close to rank with confidence. Its opposed Fe moments are equal, as in an antiferromagnet, and it counts as ferrimagnetic only because no symmetry relates their sites.", "Occupations of the d shells' natural orbitals, out of 1 for each spin, with U = 2.5 eV on Fe: Fe1, majority 1.00 × 2, 0.99 × 3 and minority 0.99, 0.09, 0.07, 0.06, 0.04; Fe2, majority 1.00, 0.99 × 4 and minority 0.98, 0.11, 0.06 × 2, 0.05.", "The electrons with a U may settle in several states, and this is the lowest that a search found in this cell.", "The band gap is indirect, from a point near k = (0, 0.33, 0.11) to Γ. Both edges of the gap belong to the spin of the negative moments. The least direct gap within one spin lies at Γ. Here k is in the reciprocal axes of the conventional cell."]}, "run_times": {"relaxation_and_ground_state": ["The learned potential PET-OMat, first guess at the structure, which DFT may not use (28 atoms): 17 s on 4 vCPUs (AMD EPYC).", "r²SCAN+U single point, 26 runs (spin-polarised): from 18 s (56 atoms, 8 k-points, light settings) to 2.6 min (56 atoms, 50 k-points) on 16 vCPUs (Intel Xeon), summing to 17 min.", "r²SCAN+U single point, 7 runs (28 atoms, light settings): from 36 s (18 k-points) to 59 s (18 k-points, spin-polarised) on 4 vCPUs (Intel Xeon), summing to 5.7 min.", "r²SCAN+U search for the lowest filling of the orbitals, 3 runs (28 atoms, 8 k-points, spin-polarised, light settings): 75 s to 3.2 min each on 4 vCPUs (Intel Xeon), summing to 7.5 min.", "r²SCAN+U relaxation, 2 runs (28 atoms, spin-polarised): 47 s (18 k-points, 7 steps) and 1.7 min (24 k-points, 8 steps) on 16 vCPUs (Intel Xeon).", "r²SCAN+U single point with band energies, 2 runs (28 atoms, 100 k-points, spin-polarised): 84 s (bands at 78 k-points) and 1.7 min (bands at 36 k-points) on 16 vCPUs (Intel Xeon).", "Together these used 6.8 vCPU-hours."]}}